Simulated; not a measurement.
{"material": "amorphous SiO₂/largely crystalline HfO₂ with an oxide layer of 50% Al and 50% Mg, at 3.6×10¹⁴ cations/cm²", "family": "thinner and thicker dipole layers between amorphous silica and largely crystalline hafnia", "design": {"dopant": "Mg", "codopant": "Al", "share": 50, "cations": 4}, "added_cations_1e14_per_cm2": {"Al": 1.81, "Mg": 1.81}, "method": "Learned potentials made this structure. NEP89 quenched the two films, and PET-MAD relaxed them, and then, with every mass set to 25 u, melted the middle of the stack at 5000 K, held it at 3200 K for 4.5 ps, cooled it to 1400 K in 9 ps and then to 100 K, and relaxed it. r²SCAN at 500 eV (PAW, Γ point, dipole correction) then relaxed it for up to 12 steps, towards 0.12 eV/Å. Atoms tagged 0 stayed where the potentials put them, and those tagged 2 moved as one body. The undoped stacks' and crystalline oxides' values were calculated beforehand in the DFT code, with the same PAW files. A threshold shift is the vacuum step of a blank, which is the same stack with a layer of HfO₂, less this stack's. The blank's layer has as many cations as this one. What HSE06 adds to the blank is taken from a blank with eight. No cell was tested for whether bonds still join the silica to the hafnia.", "check_against_measurements": "At this dose the method failed its check. With La, Al and Y, mean shifts from the blank were 0.165 V off, where predicting no shift gives 0.166, though the three came out in the measured order. From the stack with no layer, which wasn't the check's zero, they were 0.05 V off. The measured values were interpolated or scaled from other doses, and the other elements and quantities are unchecked at this one. Measured with Al alone, in other stacks: +40 mV for each 10¹⁴/cm² (Suarez-Segovia et al., IEEE Electron Device Letters), and +0.12 V for 0.56 nm of its oxide (Zheng et al., IEEE Transactions on Electron Devices, 2022). Measured with Mg alone, in other stacks: −0.2 V (Ritzenthaler et al., ICICDT 2015) and −0.5 V (Sato et al., VLSI Symposium 2008), both at unknown doses.", "limits": "There is no silicon channel, gate metal or fixed charge, and the layer was put at the interface by hand. The potentials have no explicit long-range electrostatics. PET-MAD's energies favour large dipoles more than r²SCAN's do, so it probably exaggerates differences between layers. The slab's free faces can set its gap. The melt's height is fixed by an assumed volume for each oxide, which the added thickness mostly repeats.", "note": "This is one small glass. Its step scatters from glass to glass by 0.6 to 1.2 V, depending on the layer, so only the mean of many is a prediction. A state's shares are as the DFT code divides it among the atoms, and another division would give other shares.", "zero_of_the_shifts": "The blank only adds HfO₂ to HfO₂, which should shift nothing, yet its vacuum step lies 0.21 ± 0.05 V from that of the stack with no layer, for an unknown cause. So the zero of these shifts is unsure by about that much, and those from the blank were mostly more negative than the measured ones. This layer's mean shift is negative from the blank and positive from the stack with no layer, so the calculation doesn't show which way it moves a threshold.", "threshold_shift_of_all_cells_V": {"mean": -0.054, "standard_error": 0.075, "cells": 126, "mean_from_the_stack_with_no_layer": 0.156}, "r2SCAN": {"vacuum_step_hafnia_less_silica_eV": -1.029, "slab_gap_eV": 4.218, "highest_filled_state_shares": {"O": 0.96, "Si": 0.0, "Hf": 0.04, "Al": 0.0, "Mg": 0.0}, "lowest_empty_state_shares": {"O": 0.4, "Si": 0.0, "Hf": 0.59, "Al": 0.0, "Mg": 0.0}, "threshold_shift_V": -0.352, "largest_force_left_eV_per_angstrom": 0.101, "dopants": {"Al": {"effective_coordination_number": 3.91, "oxygen_bond_angstrom": 1.779, "share_of_its_oxygens_on_Si": 0.62, "share_of_its_oxygens_on_Hf": 0.38}, "Mg": {"effective_coordination_number": 3.83, "oxygen_bond_angstrom": 1.964, "share_of_its_oxygens_on_Si": 0.67, "share_of_its_oxygens_on_Hf": 0.44}}, "Si_O_Si_bridges": 42, "oxygens_on_one_Si": 12, "O_O_bonds": 0}, "structure_from_the_learned_potentials": {"cell_angstrom": [10.5, 10.5, 28.0], "elements": "O O Si O O O O O O O Si O O O Si Si O O Si Si O O Si Si O O Si O Si Si O Si Si Si Si Si O Si Si O Si O Si O O O O O Si O O O O O O Si O O O O O O O Si O O Si O O O O O Hf O O Hf O O O O O Hf Hf Hf O Hf O O O O Hf O O O Hf O O Hf Hf O O O O O O O Hf O O O Hf Hf Hf O O O O O O O O Hf O O O Hf Hf Hf O Hf O Hf O O Hf O O O O Hf Hf Hf O O O O O Al O Mg Mg Al O", "tags": "010111010010110100001001011111000111000000000101000011110111110111111000211212212211112222212211112211211212211121122121221121121222211211221221111111111", "positions_angstrom": [[8.918, 8.432, 8.637], [3.661, 0.573, 12.505], [9.775, 1.052, 7.403], [7.994, 10.096, 10.322], [9.348, 8.101, 11.251], [6.052, 0.708, 11.64], [4.837, 8.443, 8.235], [2.029, 7.54, 15.525], [6.283, 1.078, 8.851], [0.777, 1.049, 6.816], [5.341, 7.168, 11.656], [5.702, 6.305, 5.806], [0.354, 9.784, 10.359], [4.753, 6.708, 10.214], [7.134, 6.383, 6.679], [9.719, 6.816, 14.26], [3.78, 4.45, 5.551], [2.109, 9.531, 5.691], [1.842, 8.138, 6.532], [5.511, 2.351, 8.205], [4.642, 8.499, 12.237], [2.535, 3.349, 7.505], [4.111, 5.93, 6.202], [8.045, 3.709, 10.668], [6.579, 3.515, 7.982], [7.686, 9.183, 13.21], [0.608, 0.959, 10.138], [3.827, 4.333, 11.54], [8.051, 7.923, 12.281], [9.284, 9.208, 10.018], [4.159, 5.885, 7.826], [8.142, 3.76, 7.704], [2.794, 3.078, 9.074], [10.48, 3.123, 12.25], [2.305, 4.865, 11.297], [7.98, 7.151, 16.763], [8.94, 2.442, 7.104], [2.239, 0.499, 6.389], [9.228, 8.556, 7.046], [8.087, 7.658, 6.277], [5.133, 6.892, 8.669], [8.111, 5.044, 6.679], [3.501, 2.99, 6.24], [4.367, 2.756, 9.274], [4.866, 2.257, 6.731], [0.136, 1.655, 11.514], [2.849, 6.98, 5.883], [6.604, 4.338, 11.077], [3.508, 9.333, 8.564], [3.264, 0.193, 7.67], [6.653, 6.576, 8.221], [2.259, 8.384, 8.101], [6.87, 7.547, 11.289], [1.916, 6.374, 11.462], [1.372, 3.89, 12.235], [3.496, 9.62, 11.86], [0.204, 7.961, 6.589], [2.096, 4.334, 9.764], [7.926, 2.118, 10.633], [5.374, 5.924, 12.7], [2.179, 9.037, 12.653], [10.096, 2.65, 13.759], [8.663, 4.085, 9.215], [6.976, 0.86, 10.365], [3.375, 9.608, 10.189], [9.248, 4.03, 11.709], [5.322, 4.368, 12.142], [1.933, 1.71, 9.6], [10.286, 5.336, 14.3], [9.102, 10.183, 6.794], [2.8, 1.732, 5.458], [9.939, 0.973, 9.023], [10.39, 8.006, 22.115], [5.073, 0.03, 18.827], [6.968, 8.37, 16.262], [6.89, 2.758, 22.118], [5.451, 2.747, 17.859], [1.643, 4.051, 22.489], [3.39, 1.283, 20.728], [5.436, 3.1, 13.118], [10.389, 9.257, 20.532], [3.39, 2.757, 22.116], [3.388, 8.95, 18.484], [10.48, 3.761, 18.551], [7.238, 5.761, 16.909], [7.038, 4.216, 18.251], [8.64, 1.612, 22.542], [3.39, 6.534, 20.73], [6.891, 6.533, 20.729], [8.639, 9.301, 22.49], [8.641, 5.42, 21.017], [8.536, 7.876, 18.155], [10.391, 6.535, 20.726], [1.639, 1.61, 22.54], [9.619, 3.789, 15.397], [8.609, 0.566, 15.127], [3.267, 5.105, 16.836], [1.68, 0.959, 17.06], [3.39, 8.007, 22.117], [5.14, 1.611, 22.541], [1.647, 10.336, 18.867], [5.509, 0.721, 14.706], [10.39, 1.284, 20.729], [3.259, 2.254, 16.652], [7.988, 3.191, 16.362], [5.141, 6.861, 22.542], [4.901, 1.129, 16.826], [6.889, 9.256, 20.533], [10.389, 4.008, 20.535], [1.431, 10.449, 15.067], [7.076, 9.946, 14.907], [6.686, 9.214, 18.412], [6.892, 8.006, 22.116], [1.558, 7.846, 18.207], [0.103, 4.862, 16.818], [5.136, 4.051, 22.49], [8.637, 4.053, 22.492], [1.604, 2.55, 18.47], [6.89, 1.284, 20.73], [10.293, 10.336, 17.113], [8.643, 6.86, 22.542], [5.14, 0.17, 21.017], [8.737, 5.096, 18.969], [8.796, 2.564, 18.652], [3.39, 4.007, 20.532], [3.551, 3.823, 18.278], [8.711, 1.217, 17.214], [1.639, 0.171, 21.014], [5.192, 4.999, 18.914], [5.14, 5.421, 21.017], [5.14, 9.301, 22.49], [8.639, 0.172, 21.017], [6.89, 4.006, 20.534], [6.842, 0.28, 16.984], [10.319, 8.993, 18.514], [1.638, 9.301, 22.488], [9.279, 7.228, 15.786], [8.565, 10.339, 18.905], [3.39, 9.255, 20.532], [10.39, 2.757, 22.118], [1.689, 6.192, 16.927], [1.639, 5.421, 21.017], [1.639, 6.86, 22.542], [8.415, 6.724, 13.291], [0.005, 2.188, 16.335], [1.644, 5.16, 18.896], [3.407, 10.187, 16.91], [1.632, 8.822, 14.396], [0.143, 8.017, 13.693], [10.394, 0.901, 14.516], [0.862, 7.895, 11.757], [5.127, 1.385, 12.972], [5.102, 8.003, 18.363]]}, "structure_after_r2SCAN": {"cell_angstrom": [10.5, 10.5, 28.0], "elements": "O O Si O O O O O O O Si O O O Si Si O O Si Si O O Si Si O O Si O Si Si O Si Si Si Si Si O Si Si O Si O Si O O O O O Si O O O O O O Si O O O O O O O Si O O Si O O O O O Hf O O Hf O O O O O Hf Hf Hf O Hf O O O O Hf O O O Hf O O Hf Hf O O O O O O O Hf O O O Hf Hf Hf O O O O O O O O Hf O O O Hf Hf Hf O Hf O Hf O O Hf O O O O Hf Hf Hf O O O O O Al O Mg Mg Al O", "tags": "010111010010110100001001011111000111000000000101000011110111110111111000211212212211112222212211112211211212211121122121221121121222211211221221111111111", "positions_angstrom": [[8.918, 8.432, 8.637], [3.786, 0.574, 12.542], [9.775, 1.052, 7.403], [8.038, 10.089, 10.312], [9.44, 8.072, 11.215], [6.117, 0.692, 11.626], [4.837, 8.443, 8.235], [2.301, 7.462, 15.395], [6.283, 1.078, 8.851], [0.777, 1.049, 6.816], [5.435, 7.151, 11.657], [5.702, 6.305, 5.806], [0.403, 9.774, 10.318], [4.811, 6.704, 10.226], [7.134, 6.383, 6.679], [9.956, 6.77, 14.193], [3.78, 4.45, 5.551], [2.109, 9.531, 5.691], [1.842, 8.138, 6.532], [5.511, 2.351, 8.205], [4.79, 8.53, 12.188], [2.535, 3.349, 7.505], [4.111, 5.93, 6.202], [8.081, 3.702, 10.675], [6.579, 3.515, 7.982], [7.831, 9.17, 13.14], [0.628, 0.948, 10.111], [3.896, 4.329, 11.552], [8.176, 7.869, 12.271], [9.321, 9.198, 10.008], [4.159, 5.885, 7.826], [8.142, 3.76, 7.704], [2.794, 3.078, 9.074], [10.551, 3.1, 12.223], [2.378, 4.854, 11.3], [8.346, 7.097, 16.708], [8.94, 2.442, 7.104], [2.239, 0.499, 6.389], [9.228, 8.556, 7.046], [8.087, 7.658, 6.277], [5.133, 6.892, 8.669], [8.111, 5.044, 6.679], [3.501, 2.99, 6.24], [4.367, 2.756, 9.274], [4.866, 2.257, 6.731], [0.172, 1.626, 11.494], [2.849, 6.98, 5.883], [6.659, 4.346, 11.104], [3.508, 9.333, 8.564], [3.264, 0.193, 7.67], [6.653, 6.576, 8.221], [2.259, 8.384, 8.101], [6.985, 7.446, 11.308], [1.985, 6.359, 11.474], [1.453, 3.839, 12.195], [3.634, 9.646, 11.839], [0.204, 7.961, 6.589], [2.143, 4.353, 9.762], [7.957, 2.115, 10.609], [5.419, 5.929, 12.729], [2.319, 9.03, 12.58], [10.226, 2.605, 13.73], [8.663, 4.085, 9.215], [7.017, 0.852, 10.343], [3.43, 9.645, 10.176], [9.31, 3.996, 11.696], [5.382, 4.369, 12.174], [1.941, 1.715, 9.581], [10.461, 5.266, 14.185], [9.102, 10.183, 6.794], [2.8, 1.732, 5.458], [9.939, 0.973, 9.023], [10.782, 7.936, 22.031], [5.443, -0.033, 18.758], [7.345, 8.319, 16.197], [7.282, 2.689, 22.034], [5.811, 2.698, 17.833], [2.035, 3.982, 22.406], [3.782, 1.213, 20.644], [5.52, 3.096, 13.14], [10.781, 9.188, 20.448], [3.782, 2.687, 22.032], [3.765, 8.904, 18.402], [10.861, 3.704, 18.467], [7.62, 5.695, 16.809], [7.397, 4.16, 18.172], [9.032, 1.543, 22.458], [3.782, 6.464, 20.646], [7.283, 6.463, 20.646], [9.031, 9.232, 22.406], [9.033, 5.351, 20.933], [8.903, 7.806, 18.101], [10.783, 6.466, 20.642], [2.031, 1.541, 22.456], [9.88, 3.75, 15.368], [8.956, 0.449, 15.073], [3.643, 5.068, 16.729], [2.044, 0.906, 16.98], [3.782, 7.937, 22.033], [5.532, 1.541, 22.457], [2.023, 10.269, 18.789], [5.8, 0.711, 14.678], [10.782, 1.215, 20.645], [3.628, 2.222, 16.602], [8.288, 3.106, 16.354], [5.533, 6.791, 22.458], [5.26, 1.099, 16.788], [7.281, 9.187, 20.449], [10.781, 3.938, 20.451], [1.74, 10.392, 15.003], [7.368, 9.923, 14.874], [7.059, 9.15, 18.34], [7.284, 7.936, 22.033], [1.952, 7.787, 18.102], [0.491, 4.793, 16.712], [5.528, 3.982, 22.406], [9.029, 3.983, 22.408], [1.962, 2.477, 18.388], [7.282, 1.214, 20.646], [10.677, 10.274, 17.058], [9.035, 6.791, 22.458], [5.532, 0.101, 20.933], [9.119, 5.022, 18.874], [9.231, 2.464, 18.598], [3.782, 3.937, 20.448], [3.919, 3.797, 18.184], [9.084, 1.132, 17.163], [2.031, 0.102, 20.93], [5.567, 4.964, 18.822], [5.532, 5.352, 20.934], [5.532, 9.231, 22.406], [9.031, 0.102, 20.933], [7.282, 3.936, 20.45], [7.192, 0.226, 16.926], [10.711, 8.92, 18.439], [2.03, 9.232, 22.404], [9.657, 7.169, 15.753], [8.944, 10.262, 18.823], [3.782, 9.186, 20.449], [10.782, 2.687, 22.034], [2.054, 6.131, 16.824], [2.031, 5.352, 20.934], [2.031, 6.791, 22.458], [8.584, 6.717, 13.314], [0.336, 2.136, 16.238], [2.038, 5.097, 18.802], [3.77, 10.148, 16.831], [1.857, 8.763, 14.321], [0.344, 7.99, 13.621], [10.715, 0.872, 14.442], [0.984, 7.931, 11.674], [5.268, 1.369, 13.0], [5.472, 7.957, 18.268]]}, "run_times": ["melt and quench of 2 cells with the learned potential PET-MAD, 64 runs (153 atoms): 1,910 to 5,342 s each on 4 vCPUs (AMD EPYC, Intel Xeon).", "r²SCAN relaxation, 128 runs (153 atoms): 105 to 599 s each on 16 vCPUs (AMD EPYC, Intel Xeon).", "HSE06 single point, 3 runs (153 atoms): 315 to 392 s each on 16 vCPUs (AMD EPYC)."]}